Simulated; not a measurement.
{"formula": "BaMg2PtAg", "space_group": "I4mm", "property": "surface energy and work function", "of": {"face": "(0 0 1)", "terminations": ["Ba, with Pt at 1.41 Å beneath it as cut", "Ag, with 2 Mg at 1.82 Å beneath it as cut"]}, "method": {"name": "r²SCAN on a slab", "program": "dft", "known_error": "In our r²SCAN tests, work functions were 0.2 eV too low on average and up to 0.7 (37 faces of 16 crystals), and five elements' mean surface energies within 21% of measurement; compounds' are untested."}, "notes": ["The surface stress is rough: in our test on one face of a metal, it went from 0.8 to 1.9 N/m with the mesh and the thickness.", "The cut breaks 20.1 Ba–Ag (3.46 Å), 20.1 Ba–Mg (3.94 Å) and 5.0 Pt–Ag (2.84 Å) bonds per nm², for the two new faces together.", "The slab's two sides differ, so its energy and stress are their means, and any pair of numbers is in the order of the terminations.", "The slab is bare and stoichiometric. A learned potential (PET-OMat) chose its cut and starting positions, from which r²SCAN relaxed it, with its middle held. A reconstruction may have been missed, and no other thickness was tried.", "The values leave out spin–orbit coupling."], "values": {"mean_surface_energy_J_per_m2": 0.76, "work_function_eV": [2.21, 3.68], "mean_tensile_surface_stress_averaged_over_directions_N_per_m": 0.7, "outer_atoms_move_out_from_slab_middle_A": [{"Ba": -0.03}, {"Ag": -0.17}]}, "structure": {"cell": {"a": 4.459, "c": 12.334}, "sites": [["Ba", "2a", 0, 0, 0], ["Mg", "4b", 0, 0.5, 0.2365], ["Pt", "2a", 0, 0, 0.6146], ["Ag", "2a", 0, 0, 0.3843]], "relaxed_in": "r²SCAN", "starting_structure": "a calculated one from the Open Quantum Materials Database", "slab": {"atoms": 15, "thickness_A": 18.5, "surface_cell": {"a": 4.46, "b": 4.46, "gamma": 90.0}}}, "ground_state": {"method": "r²SCAN", "program": "dft", "energy_above_hull_meV_per_atom": 45, "magnetic_order": "none"}, "notes_on_the_results": {"notes": ["Another cut of this face gives 0.74 J/m², as the mean of its two sides."]}, "run_times": {"this_property": ["The learned potential PET-OMat, first guess at the structure, which DFT may not use (5 atoms): 11 s on 4 vCPUs (AMD EPYC).", "The learned potential PET-OMat, screening and relaxations of candidate slabs, 4 runs (at most 112 atoms): from 30 s (1 face) to 98 s (12 faces) on 16 vCPUs (AMD EPYC), summing to 3.7 min.", "r²SCAN relaxation in a fixed cell, 6 runs (cell with vacuum, 4 steps): from 21 s (15 atoms, 81 k-points) to 3.4 min (40 atoms, 30 k-points) on 16 vCPUs (Intel Xeon), summing to 9.1 min.", "r²SCAN single point, 9 runs: from 25 s (15 atoms, 169 k-points, cell with vacuum) to 2.1 min (50 atoms, 45 k-points, cell with vacuum) on 16 vCPUs (Intel Xeon), summing to 11 min.", "r²SCAN single point, 3 runs (5 atoms): from 99 s (1,701 k-points) to 4.2 min (1,664 k-points) on 4 vCPUs (Intel Xeon), summing to 8.5 min.", "Together these used 7.0 vCPU-hours.", "These runs were for 6 cuts of its faces together."]}}